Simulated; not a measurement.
{"formula": "K2HgSn", "space_group": "Cmcm", "property": "Bader charges", "method": {"name": "r²SCAN, with Bader's analysis of the density", "program": "our DFT code", "known_error": "In our tests on over 100 crystals, our DFT code's and VASP's mean charges of an element differed by 0.01 e in the median, and by about 0.3 e at most, in perchlorates, where our DFT code's match a calculation with all the electrons."}, "notes": ["A Bader charge is not an oxidation state: in a salt it's usually smaller, and in an alloy it also counts how the atoms share the space.", "Our own script averages the atoms' charges, and gives any maximum of the density on a bond between two like atoms of a non-metal or metalloid to those atoms.", "The values leave out spin–orbit coupling."], "caution": "The crystal's structure or ground state is in some doubt; see the notes after the results.", "values": {"mean_charges_e": {"K": 0.74, "Hg": -0.6, "Sn": -0.88}, "mean_basin_volumes_Å3": {"K": 26.3, "Hg": 42.7, "Sn": 55.3}}, "structure": {"cell": {"a": 10.872, "b": 8.327, "c": 6.649}, "sites": [["K", "8g", 0.1717, 0.3472, 0.25], ["Hg", "4a", 0, 0, 0], ["Sn", "4c", 0, 0.7328, 0.25]], "relaxed_in": "r²SCAN", "starting_structure": "a calculated one from the Alexandria database"}, "ground_state": {"method": "r²SCAN", "program": "our DFT code", "energy_above_hull_meV_per_atom": 0, "magnetic_order": "none"}, "notes_on_the_results": {"notes": ["The remaining notes are on the crystal's structure and ground state.", "In r²SCAN, a gap as narrow as this crystal's is often half the real one, or less."]}, "run_times": {"this_property": ["Our DFT code, r²SCAN single point with Bader charges (8 atoms, 144 k-points): 17 s on 4 vCPUs (Intel Xeon)."]}}